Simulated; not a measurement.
{"series": "Core levels after adsorption of MoF6 on Ru(0001)", "what_changes": "how the surface is ended", "about": "These values are gathered from the members' own records, and the series may have further members that aren't given here. A pair of members is compared in the methods that have both. The methods disagree on it if two put it in opposite orders, each by more than any stated margin, and it's otherwise too close to tell if one is within that margin. Signs are counted likewise. A percentage is null where the mean size is within the margin. Agreement between methods doesn't show that they're right.", "quantities": [{"quantity": "Mo 3d5/2 binding energy from the Fermi level, in eV", "methods_and_checks": ["Plane-wave PAW DFT in VASP 6.6.1, as the difference of total energies with and without a core hole, corrected on a surface for the hole's periodic images. Each functional takes the same structure, which r²SCAN+rVV10 in our DFT code relaxed, mostly from a learned potential's proposal. Each element's binding energies are tied to one measured line, so the functionals' agreement on their size shows little, and it's their changes between members that test them. The runs have a frozen core, and on our test molecules r²SCAN's 2p shifts of Al, Si, P and S were on average 6 to 7% larger than all-electron PySCF's, by up to 0.6 eV, and some metals' were off by as large a share or more. A small shift whose initial- and final-state parts nearly cancel can be off by a larger one. A member with unlike atoms of an element gives the sort that its note names. Unless the quantity names an element, that atom can be of another element from one member to the next, as the one that binds comes first. Outside metals each face has its own zero, its vacuum level, so a change of binding energy between faces includes that of their potentials, and spectra wouldn't show it as it stands. Members can differ in their site and coverage, and their own records have the known errors."], "members": [{"member": "bare Ru(0001)", "note": "3d5/2 of Mo in MoF6, bonded to 6 F, and to Ru of the surface; its sort is unchecked against measurements", "r²SCAN": 230.41, "RPBE": 230.26, "PBEsol": 230.27}, {"member": "Ru(0001), with a quarter layer of O in hcp hollows (2×2)", "note": "3d5/2 of Mo in MoF6, bonded to 6 F, and to O of the surface; its own record has a doubt; its sort is unchecked against measurements", "r²SCAN": 230.82, "RPBE": 230.62, "PBEsol": 230.63}], "agreement": {"margin": 0.1, "all methods": {"on_each_member's_sign": {"agree": 2, "disagree": 0}, "on_each_pair's_order": {"agree": 1, "disagree": 0}}, "RPBE against r²SCAN": {"on_each_member's_sign": {"agree": 2, "disagree": 0}, "on_each_pair's_order": {"agree": 1, "disagree": 0}, "mean_difference": -0.175, "mean_absolute_difference_as_percent_of_the_mean_size": 0.1, "mean_absolute_difference_in_changes_between_members_as_percent_of_their_mean_size": 12.2}, "PBEsol against r²SCAN": {"on_each_member's_sign": {"agree": 2, "disagree": 0}, "on_each_pair's_order": {"agree": 1, "disagree": 0}, "mean_difference": -0.165, "mean_absolute_difference_as_percent_of_the_mean_size": 0.1, "mean_absolute_difference_in_changes_between_members_as_percent_of_their_mean_size": 12.2}}}, {"quantity": "shift from free MoF6's Mo bonded to 6 F, in eV", "methods_and_checks": ["Plane-wave PAW DFT in VASP 6.6.1, as the difference of total energies with and without a core hole, corrected on a surface for the hole's periodic images. Each functional takes the same structure, which r²SCAN+rVV10 in our DFT code relaxed, mostly from a learned potential's proposal. Each element's binding energies are tied to one measured line, so the functionals' agreement on their size shows little, and it's their changes between members that test them. The runs have a frozen core, and on our test molecules r²SCAN's 2p shifts of Al, Si, P and S were on average 6 to 7% larger than all-electron PySCF's, by up to 0.6 eV, and some metals' were off by as large a share or more. A small shift whose initial- and final-state parts nearly cancel can be off by a larger one. A member with unlike atoms of an element gives the sort that its note names. Unless the quantity names an element, that atom can be of another element from one member to the next, as the one that binds comes first. Outside metals each face has its own zero, its vacuum level, so a change of binding energy between faces includes that of their potentials, and spectra wouldn't show it as it stands. Members can differ in their site and coverage, and their own records have the known errors."], "members": [{"member": "bare Ru(0001)", "note": "3d5/2 of Mo in MoF6, bonded to 6 F, and to Ru of the surface; counted from free MoF6's Mo bonded to 6 F; its sort is unchecked against measurements", "r²SCAN": -8.22, "RPBE": -7.79, "PBEsol": -7.47}, {"member": "Ru(0001), with a quarter layer of O in hcp hollows (2×2)", "note": "3d5/2 of Mo in MoF6, bonded to 6 F, and to O of the surface; counted from free MoF6's Mo bonded to 6 F; its own record has a doubt; its sort is unchecked against measurements", "r²SCAN": -7.64, "RPBE": -7.28, "PBEsol": -6.98}], "agreement": {"margin": 0.1, "all methods": {"on_each_member's_sign": {"agree": 2, "disagree": 0}, "on_each_pair's_order": {"agree": 1, "disagree": 0}}, "RPBE against r²SCAN": {"on_each_member's_sign": {"agree": 2, "disagree": 0}, "on_each_pair's_order": {"agree": 1, "disagree": 0}, "mean_difference": 0.395, "mean_absolute_difference_as_percent_of_the_mean_size": 5.0, "mean_absolute_difference_in_changes_between_members_as_percent_of_their_mean_size": 12.1}, "PBEsol against r²SCAN": {"on_each_member's_sign": {"agree": 2, "disagree": 0}, "on_each_pair's_order": {"agree": 1, "disagree": 0}, "mean_difference": 0.705, "mean_absolute_difference_as_percent_of_the_mean_size": 8.9, "mean_absolute_difference_in_changes_between_members_as_percent_of_their_mean_size": 15.5}}}, {"quantity": "F 1s binding energy from the Fermi level, in eV", "methods_and_checks": ["Plane-wave PAW DFT in VASP 6.6.1, as the difference of total energies with and without a core hole, corrected on a surface for the hole's periodic images. Each functional takes the same structure, which r²SCAN+rVV10 in our DFT code relaxed, mostly from a learned potential's proposal. Each element's binding energies are tied to one measured line, so the functionals' agreement on their size shows little, and it's their changes between members that test them. The runs have a frozen core, and on our test molecules r²SCAN's 2p shifts of Al, Si, P and S were on average 6 to 7% larger than all-electron PySCF's, by up to 0.6 eV, and some metals' were off by as large a share or more. A small shift whose initial- and final-state parts nearly cancel can be off by a larger one. A member with unlike atoms of an element gives the sort that its note names. Unless the quantity names an element, that atom can be of another element from one member to the next, as the one that binds comes first. Outside metals each face has its own zero, its vacuum level, so a change of binding energy between faces includes that of their potentials, and spectra wouldn't show it as it stands. Members can differ in their site and coverage, and their own records have the known errors."], "members": [{"member": "bare Ru(0001)", "note": "1s of F in MoF6, bonded to Mo, and to Ru of the surface; the mean of 2 at 683.23 and 3 at 683.95 in r²SCAN; its sort is unchecked against measurements", "r²SCAN": 683.66, "RPBE": 683.66, "PBEsol": 683.8}, {"member": "Ru(0001), with a quarter layer of O in hcp hollows (2×2)", "note": "1s of F in MoF6, bonded to Mo, and to Ru of the surface; its own record has a doubt; its sort is unchecked against measurements", "r²SCAN": 683.42, "RPBE": 683.4, "PBEsol": 683.55}], "agreement": {"margin": 0.1, "all methods": {"on_each_member's_sign": {"agree": 2, "disagree": 0}, "on_each_pair's_order": {"agree": 1, "disagree": 0}}, "RPBE against r²SCAN": {"on_each_member's_sign": {"agree": 2, "disagree": 0}, "on_each_pair's_order": {"agree": 1, "disagree": 0}, "mean_difference": -0.01, "mean_absolute_difference_as_percent_of_the_mean_size": 0.0, "mean_absolute_difference_in_changes_between_members_as_percent_of_their_mean_size": 8.3}, "PBEsol against r²SCAN": {"on_each_member's_sign": {"agree": 2, "disagree": 0}, "on_each_pair's_order": {"agree": 1, "disagree": 0}, "mean_difference": 0.135, "mean_absolute_difference_as_percent_of_the_mean_size": 0.0, "mean_absolute_difference_in_changes_between_members_as_percent_of_their_mean_size": 4.2}}}, {"quantity": "shift from free MoF6's F bonded to Mo, in eV", "methods_and_checks": ["Plane-wave PAW DFT in VASP 6.6.1, as the difference of total energies with and without a core hole, corrected on a surface for the hole's periodic images. Each functional takes the same structure, which r²SCAN+rVV10 in our DFT code relaxed, mostly from a learned potential's proposal. Each element's binding energies are tied to one measured line, so the functionals' agreement on their size shows little, and it's their changes between members that test them. The runs have a frozen core, and on our test molecules r²SCAN's 2p shifts of Al, Si, P and S were on average 6 to 7% larger than all-electron PySCF's, by up to 0.6 eV, and some metals' were off by as large a share or more. A small shift whose initial- and final-state parts nearly cancel can be off by a larger one. A member with unlike atoms of an element gives the sort that its note names. Unless the quantity names an element, that atom can be of another element from one member to the next, as the one that binds comes first. Outside metals each face has its own zero, its vacuum level, so a change of binding energy between faces includes that of their potentials, and spectra wouldn't show it as it stands. Members can differ in their site and coverage, and their own records have the known errors."], "members": [{"member": "bare Ru(0001)", "note": "1s of F in MoF6, bonded to Mo, and to Ru of the surface; the mean of 2 at -4.86 and 3 at -4.14 in r²SCAN; counted from free MoF6's F bonded to Mo; its sort is unchecked against measurements", "r²SCAN": -4.43, "RPBE": -4.35, "PBEsol": -4.12}, {"member": "Ru(0001), with a quarter layer of O in hcp hollows (2×2)", "note": "1s of F in MoF6, bonded to Mo, and to Ru of the surface; counted from free MoF6's F bonded to Mo; its own record has a doubt; its sort is unchecked against measurements", "r²SCAN": -4.52, "RPBE": -4.46, "PBEsol": -4.24}], "agreement": {"margin": 0.1, "all methods": {"on_each_member's_sign": {"agree": 2, "disagree": 0}, "on_each_pair's_order": {"agree": 0, "disagree": 0, "too_close_to_tell": 1}}, "RPBE against r²SCAN": {"on_each_member's_sign": {"agree": 2, "disagree": 0}, "on_each_pair's_order": {"agree": 0, "disagree": 0, "too_close_to_tell": 1}, "mean_difference": 0.07, "mean_absolute_difference_as_percent_of_the_mean_size": 1.6, "mean_absolute_difference_in_changes_between_members_as_percent_of_their_mean_size": null}, "PBEsol against r²SCAN": {"on_each_member's_sign": {"agree": 2, "disagree": 0}, "on_each_pair's_order": {"agree": 0, "disagree": 0, "too_close_to_tell": 1}, "mean_difference": 0.295, "mean_absolute_difference_as_percent_of_the_mean_size": 6.6, "mean_absolute_difference_in_changes_between_members_as_percent_of_their_mean_size": null}}}, {"quantity": "shift from the substrate's own line, of a surface atom that the species has changed, in eV", "methods_and_checks": ["Plane-wave PAW DFT in VASP 6.6.1, as the difference of total energies with and without a core hole, corrected on a surface for the hole's periodic images. Each functional takes the same structure, which r²SCAN+rVV10 in our DFT code relaxed, mostly from a learned potential's proposal. Each element's binding energies are tied to one measured line, so the functionals' agreement on their size shows little, and it's their changes between members that test them. The runs have a frozen core, and on our test molecules r²SCAN's 2p shifts of Al, Si, P and S were on average 6 to 7% larger than all-electron PySCF's, by up to 0.6 eV, and some metals' were off by as large a share or more. A small shift whose initial- and final-state parts nearly cancel can be off by a larger one. A member with unlike atoms of an element gives the sort that its note names. Unless the quantity names an element, that atom can be of another element from one member to the next, as the one that binds comes first. Outside metals each face has its own zero, its vacuum level, so a change of binding energy between faces includes that of their potentials, and spectra wouldn't show it as it stands. Members can differ in their site and coverage, and their own records have the known errors."], "members": [{"member": "bare Ru(0001)", "note": "3d5/2 of surface Ru bonded to 9 Ru, and to F and Mo of the species; its sort is unchecked against measurements", "r²SCAN": -0.04, "RPBE": -0.04, "PBEsol": -0.04}, {"member": "Ru(0001), with a quarter layer of O in hcp hollows (2×2)", "note": "3d5/2 of surface Ru bonded to 9 Ru, and to F of the species; its own record has a doubt; its sort is unchecked against measurements", "r²SCAN": -0.28, "RPBE": -0.26, "PBEsol": -0.23}], "agreement": {"margin": 0.1, "all methods": {"on_each_member's_sign": {"agree": 1, "disagree": 0, "too_close_to_tell": 1}, "on_each_pair's_order": {"agree": 1, "disagree": 0}}, "RPBE against r²SCAN": {"on_each_member's_sign": {"agree": 1, "disagree": 0, "too_close_to_tell": 1}, "on_each_pair's_order": {"agree": 1, "disagree": 0}, "mean_difference": 0.01, "mean_absolute_difference_as_percent_of_the_mean_size": 6.3, "mean_absolute_difference_in_changes_between_members_as_percent_of_their_mean_size": 8.3}, "PBEsol against r²SCAN": {"on_each_member's_sign": {"agree": 1, "disagree": 0, "too_close_to_tell": 1}, "on_each_pair's_order": {"agree": 1, "disagree": 0}, "mean_difference": 0.025, "mean_absolute_difference_as_percent_of_the_mean_size": 15.6, "mean_absolute_difference_in_changes_between_members_as_percent_of_their_mean_size": 20.8}}}]}